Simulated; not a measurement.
{"formula": "BiInSnBr6", "space_group": "P-31c", "property": "refractive index and optical absorption", "method": {"name": "r²SCAN with spin–orbit coupling, by independent particles, with the shift that would give HSE06's gap without the coupling, and without excitons, local fields or phonons", "program": "dft", "known_error": "In our tests it missed 15 measured gaps of compounds of Tl, Pb or Bi by 0.4 eV on average, mostly too low, and eight refractive indices were 4% too high."}, "notes": ["Each transition is smeared by 0.1 eV, which limits how well an onset is placed.", "The remaining notes are on the crystal's structure and ground state.", "Without spin–orbit coupling, the gap in r²SCAN+rVV10 of a compound of Pb, Bi or Po can be far wider than the real one, as it is in PbTe and Bi₂Te₃.", "With spin–orbit coupling a gap in r²SCAN+rVV10 is usually too narrow, so it needn't be nearer the real one than the gap without."], "structure": {"cell": {"a": 7.457, "c": 13.749}, "sites": [["Bi", "2c", "1/3", "2/3", 0.25], ["In", "2b", 0, 0, 0], ["Sn", "2d", "2/3", "1/3", 0.25], ["Br", "12i", 0.011, 0.367, 0.1269]], "relaxed_in": "r²SCAN+rVV10", "starting_structure": "a calculated one from the Alexandria database"}, "values": {"refractive_index_at_long_wavelengths": 2.37, "electronic_permittivity": 5.63, "refractive_index_at_589_nm": 2.74, "refractive_index_at_589_nm_by_polarisation": {"across c": 2.74, "along c": 2.75}, "birefringence_at_long_wavelengths": 0.009, "birefringence_at_589_nm": 0.012, "abbe_number": null, "onset_of_direct_absorption_at_1_per_μm_eV": 1.45, "onset_above_band_gap_eV": 0.2, "onset_of_direct_absorption_at_10_per_μm_eV": 2.34, "direct_absorption_at_589_nm_per_μm": 5.1, "efficiency_of_an_ideal_solar_cell_0.5_μm_thick_by_direct_absorption_percent": 26.4}, "ground_state": {"method": "r²SCAN+rVV10", "program": "dft", "energy_above_hull_meV_per_atom": 78, "magnetic_order": "none"}, "notes_on_the_results": {"notes": ["Every transition is moved up by 0.33 eV, which without the coupling would make the least direct gap 2.05 eV, as in HSE06. The coupling narrows r²SCAN's least direct gap by 0.80 eV, to 0.92 eV, which the shift makes 1.25 eV. It narrows r²SCAN's band gap by 0.80 eV, and the same change turns the 2.05 eV in HSE06 into 1.25 eV.", "Some polarisation reaches 1 per μm at 1.29 eV, and at 1.67 eV all of them do, a spread of 0.37 eV. By axis, it is first reached at 1.67 eV across c and 1.29 eV along c. In between, the strongest absorption falls back to 1.6 per μm, at 1.64 eV.", "Up to 8 eV, the mean ε₂, smoothed by 0.1 eV, has peaks of 2.8 at 2.5 eV, 7.0 at 4.4 eV and 6.7 at 5.7 eV.", "Light of 589 nm lies above the direct gap, so the index there is the real part of a complex one, which we haven't tested and which can change fast with the wavelength. The mean index doesn't rise from 656 nm to 486, where it is 2.66 and 2.54, so it has no Abbe number.", "Sunlight (AM1.5G) offers 37.5 mA/cm² above the band gap of 1.25 eV, of which a film 500 nm thick on a mirror, with no reflection at its front, absorbs 30.2. With only the radiative loss of a perfect absorber with that gap, a film's efficiency would be 26.4%.", "Without the coupling, by the same functional and shift, absorption would reach 1 per μm at 2.20 eV, which is 0.15 eV above its band gap of 2.05 eV; the spread between polarisations would be 0.57 eV; at 589 nm the absorption would be 0.65 per μm and the index 2.54; a film's efficiency would be 17.0%."]}, "run_times": {"this_property": ["r²SCAN single point, 2 runs (18 atoms): 9 s (18 k-points) and 26 s (75 k-points) on 4 vCPUs (Intel Xeon).", "r²SCAN single point with band energies (18 atoms, 18 k-points, bands at 28 k-points): 10 s on 16 vCPUs (Intel Xeon).", "r²SCAN single point with band energies, 2 runs (18 atoms, 18 k-points): 21 s (bands at 12 k-points) and 29 s (bands at 15 k-points) on 4 vCPUs (Intel Xeon).", "HSE06 single point with band energies (18 atoms, 18 k-points, bands at 3 k-points): 25 s on 32 vCPUs (Intel Xeon).", "r²SCAN+SOC single point with band energies (18 atoms, 18 k-points, with a search for the band edges over many further k-points): 13 s on 16 vCPUs (Intel Xeon).", "r²SCAN+SOC single point with independent-particle optics (18 atoms, 144 k-points, 1,152-point k-mesh for the optics, 392 bands): 15 min on 16 vCPUs (Intel Xeon).", "r²SCAN single point with independent-particle optics (18 atoms, 144 k-points, 1,152-point k-mesh for the optics, 196 bands): 86 s on 16 vCPUs (Intel Xeon).", "r²SCAN single point with independent-particle optics (18 atoms, 32 k-points, 196 bands, k·p interpolation between the k-points): 2.5 min on 4 vCPUs (Intel Xeon).", "Together these used 5.0 vCPU-hours."]}}